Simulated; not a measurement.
{"formula": "Ga2Si2O7", "space_group": "C2/m", "property": "band gap under pressure", "method": {"name": "r²SCAN, from cells of slightly less and more volume with the shape and atoms relaxed, at 0 K", "program": "dft", "known_error": "In our tests of r²SCAN on nine mostly stiff crystals without moments, the gap's dE/d ln V was on average 1.0 eV from the measured one and its dE/dP 7 meV per GPa, though a soft crystal's error per GPa can be many times that."}, "notes": ["The remaining notes are on the crystal's structure and ground state.", "The gap in r²SCAN is typically 20 to 30% too narrow, by our tests."], "caution": "Some of these results are doubtful; see the notes after them.", "structure": {"cell": {"a": 6.279, "b": 8.074, "c": 4.669, "beta": 105.13}, "sites": [["Ga", "4g", 0, 0.3111, 0], ["Si", "4i", 0.2248, 0, 0.4043], ["O", "2c", 0, 0, 0.5], ["O", "4i", 0.4077, 0, 0.7284], ["O", "8j", 0.2305, 0.1667, 0.2092]], "relaxed_in": "r²SCAN", "starting_structure": "a calculated one from the Alexandria database"}, "values": {"gap_slope_with_pressure_meV_per_GPa": null, "gap_slope_with_log_volume_eV": null, "least_direct_gap_slope_with_log_volume_eV": null, "hydrostatic_bulk_modulus_GPa": 175}, "ground_state": {"method": "r²SCAN", "program": "dft", "energy_above_hull_meV_per_atom": 60, "band_gap_eV": 4.56, "magnetic_order": "none"}, "notes_on_the_results": {"notes": ["With 2% less and more volume (steps of 0.02 in ln V), and the shape and atoms relaxed, the pressure changes by +3.74 and −3.25 GPa, which is a bulk modulus of 175 GPa. Each 1% of volume changes a by 0.66%, b by 0.19% and c by 0.31%, and the angles too.", "The r²SCAN gap changes by +144 meV when squeezed and by −164 meV when stretched. Those make no single slope. The squeezed side alone gives a dE/d ln V of −7.20 eV and the stretched side −8.21, and neither counts as a result.", "The least direct gap changes by +144 meV when squeezed and by −128 meV when stretched. Those make no single slope. The squeezed side alone gives a dE/d ln V of −7.20 eV and the stretched side −6.40, and neither counts as a result.", "In this method a strain lowers the structure's energy, so it is mechanically unstable, and these results are for it with its symmetry kept.", "The remaining notes are on the crystal's structure and ground state.", "Another structure of this formula, one from Alexandria in space group P2_1/c, lies 28 meV per atom below the crystal."]}, "run_times": {"this_property": ["r²SCAN relaxation in a fixed cell, 7 runs (11 atoms, 360 k-points): from 8 s (1 step) to 19 s (5 steps) on 16 vCPUs (AMD EPYC), summing to 89 s.", "r²SCAN single point with band energies, 3 runs (11 atoms, 80 k-points, bands at 72 k-points): 12 to 13 s each on 4 vCPUs (AMD EPYC), summing to 38 s.", "Together these used 26 vCPU-minutes."]}}